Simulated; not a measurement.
{"film": "amorphous SiOₓ with x = 1.75", "guest": "Cu", "charge": "+1", "method": "Plane-wave PAW DFT in our DFT code, at Γ, in fixed periodic cells with one added atom of the guest. Many starts were proposed by a learned potential, and r²SCAN found every structure here, with a cutoff of 330 eV, coarse grids and a held total spin. Energies are single points at those structures, with a free spin and the program's search for lower electronic states, in r²SCAN, r²SCAN+rVV10 and PBEsol at 570 eV, and in HSE06 and DD-PBE0 at 510 eV. (The cutoffs are smooth, and the program's warnings quote their upper ends, 10% higher.) Another method may prefer another site, spin or path than r²SCAN's. DD-PBE0 is PBE0 with 1/ε∞ of exact exchange, here 0.43. A full shell with a wide gap was tested for a magnetic state only in r²SCAN. There is no spin–orbit coupling, and no thermal or zero-point term. A cell's highest filled and lowest empty Kohn–Sham levels are given where they lie at the guest, shifted for its images, which can put them outside the gap.", "cells": "The film is modelled by 5 periodic cells, with no surface, which were chosen from 12 for a low energy and a wide gap. Each was built from chosen groups, with no dangling bond, by Wooten, Winer and Weaire's bond switching on our own rough springs, at a chosen 2.2 g/cm³, so its chemistry is assumed, and a deposited film has more defects. The learned potential PET-MAD-S 1.6 then relaxed each, with or without a brief anneal, and kept whichever of 30 or more local disturbances lowered it, and r²SCAN+rVV10 relaxed it to zero stress. This record uses 2 of them.", "check_against_measurements": "This film and charge haven't been checked. In the method's main check, which it missed, singly charged ions' barriers in SiO₂ and As₂Se₃ were about a quarter too low. Six looser comparisons were from 56% too low to 31% too high, and four disputed or doubtful measurements were missed by factors of 2 to 9.", "known_errors": "Cells' barriers scatter by a median 21% of their mean. A missed chain leaves a barrier too high, and a missed site too low. Searched twice as hard from another seed, 11 barriers under 2.8 eV moved by a mean of 7% (37% at worst). Higher ones are usually too high: 11 moved by a mean of 12% (39% at worst), mostly downwards. The RPA, at r²SCAN's structures, differed from 113 full shells' barriers by a mean of 4%, and VASP's r²SCAN from 14 barriers by 1%. In cells four times as large, 9 barriers at charge +1 moved by a mean of 1.4%, and 3 other saddles weren't found again. Real films have rarer and deeper traps, and other defects, than a few small cells do.", "film_alone": {"atoms_in_a_cell": {"Si": 40, "O": 70}, "density_g_per_cm3": 2.28, "r²SCAN_permittivity_at_Γ_as_a_median_of_three_cells": {"static": 4.16, "optical": 2.35}, "gap_at_Γ_eV": {"r²SCAN": 4.88, "r²SCAN+rVV10": 4.83, "PBEsol": 4.38, "HSE06": 5.78, "DD-PBE0": 8.06}}, "definitions": "A cell's barrier is the highest top on the lowest chain of hops found that takes the guest from its lowest site to a site at least 10 Å away, and counts from the lowest site. The search, in r²SCAN, pulled the guest from the low sites in many directions, ran elastic bands between some of them, converged the saddles that mattered, and relaxed to both sides of each. The other methods were run only at the first site and r²SCAN's one or two highest tops, so they can miss their own highest. It's that atom's own barrier, with no field and no other defect. The charge is the whole cell's, and the barrier has no correction for its images. The film's strain energy is that of its atoms as they stand, with the guest taken away, over the untouched film. Its lasting change compares the last site with the first, each emptied and relaxed. Two of the film's atoms count as bonded up to 0.33 Å over their covalent radii's sum, unless both are Si, Ge, B or P and they share two or more N, O or C neighbours. A bond is listed as broken or made only if their distance also changes by over 0.5 Å, and a metal's contacts with metals, Si or Ge aren't listed.", "this_charge's_mean_energy_over_the_stablest_at_mid-gap_eV": {"r²SCAN": 0.0, "HSE06": 0.0}, "mean_barrier_eV": {"r²SCAN": 0.81, "r²SCAN+rVV10": 0.83, "PBEsol": 0.79, "HSE06": 0.77, "DD-PBE0": 0.75}, "methods_spread_percent_of_r²SCAN's": 10, "methods_agree_on_the_cells'_order": true, "rates": {"about": "log₁₀ of the rate a second of such a move, from each method's mean barrier, with an assumed prefactor of 10¹³ a second, no field, and the film and the charge unchanged. An error of 0.2 eV is 1.5 powers of ten at 400 °C.", "100 °C": {"r²SCAN": 2.1, "r²SCAN+rVV10": 1.8, "PBEsol": 2.3, "HSE06": 2.6, "DD-PBE0": 2.9, "r²SCAN's_slowest_and_fastest_cells": [1.9, 2.1]}, "400 °C": {"r²SCAN": 6.9, "r²SCAN+rVV10": 6.8, "PBEsol": 7.1, "HSE06": 7.2, "DD-PBE0": 7.4, "r²SCAN's_slowest_and_fastest_cells": [6.8, 7.0]}}, "by_cell": {"cell 1": {"search": "161 pulls and 17 bands met 58 sites and 16 converged saddles, in 5,071 force calls, of which the last 3,884 gained little or nothing.", "barrier_eV": {"r²SCAN": 0.82, "r²SCAN+rVV10": 0.85, "PBEsol": 0.73, "HSE06": 0.75, "DD-PBE0": 0.66, "r²SCAN in VASP 6.6.1": 0.82, "RPA on r²SCAN's orbitals, at Γ only, with a screening cutoff of 400 eV": 0.82}, "r²SCAN": {"lowest_site": {"film's_bonds_changed": "none", "neighbours_Å": "O 1.99, O 2.03, O 2.37", "cell's_moment_μB": 0, "highest_filled_level": {"over_the_film's_valence_edge_eV": -0.28, "share_on_the_guest": 0.88}, "film's_strain_energy_eV": 0.55, "atoms_within_3.6_Å_of_the_guest_xyz": "O -1.38 1.28 0.66; O 2.00 -0.30 -0.21; O -0.16 -2.36 0.12; O -0.65 -1.43 -2.13; Si 2.74 0.18 1.21; Si -0.72 2.39 1.77; Si -2.62 1.66 -0.42; Si -0.37 -2.87 -1.44; O -3.13 0.20 -0.93; O 2.38 1.74 1.45; Si 2.99 -0.32 -1.59; Si 1.38 2.97 0.98; Si -0.23 -3.00 1.62; O 2.31 -0.81 2.40; O -1.05 -2.02 2.62; O -1.91 2.49 -1.61; O 1.42 3.20 -0.61"}, "highest_top": {"distance_from_the_lowest_site_Å": 8.5, "film's_bonds_changed_since_then": "none", "neighbours_Å": "O 2.06, O 2.13, O 2.18, O 2.37, O 2.38", "cell's_moment_μB": 0, "highest_filled_level": {"over_the_film's_valence_edge_eV": 0.32, "share_on_the_guest": 0.85}, "lowest_empty_level": {"over_the_film's_valence_edge_eV": 3.92, "share_on_the_guest": 0.26}, "film's_strain_energy_eV": 0.58, "atoms_within_3.6_Å_of_the_guest_xyz": "O -1.97 -0.57 0.12; O 1.16 0.98 1.48; O -0.52 -1.06 -1.83; O 1.16 1.83 -0.94; O 2.13 -1.02 0.25; Si -2.02 -0.46 -1.52; Si 1.82 -0.52 1.77; Si 1.17 2.39 0.58; O 0.76 -1.56 2.43; O -2.19 1.08 -1.94; O -0.18 3.20 0.88; Si -0.04 -2.65 -2.06; O 1.35 -2.94 -1.27; Si -3.09 -0.99 1.26; Si 1.36 2.08 -2.54; Si 2.65 -2.38 -0.48"}, "hops": [{"top_eV": 0.23, "neighbours_at_the_top_Å": "O 1.92, O 2.09, O 2.28", "next_site_eV": 0.13, "neighbours_there_Å": "O 1.87, O 1.90", "guest_moves_Å": 2.0, "film's_largest_move_Å": 0.3, "lesser_sites_passed": 1}, {"top_eV": 0.46, "neighbours_at_the_top_Å": "O 2.02, O 2.14, O 2.24", "next_site_eV": 0.11, "neighbours_there_Å": "O 1.90, O 1.90", "guest_moves_Å": 3.2, "film's_largest_move_Å": 0.1, "lesser_sites_passed": 1}, {"top_eV": 0.82, "neighbours_at_the_top_Å": "O 2.06, O 2.13, O 2.18, O 2.37, O 2.38", "next_site_eV": 0.38, "neighbours_there_Å": "O 1.90, O 1.94, O 2.39", "guest_moves_Å": 5.2, "film's_largest_move_Å": 0.2, "lesser_sites_passed": 3}, {"top_eV": 0.69, "neighbours_at_the_top_Å": "O 2.02, O 2.12, O 2.28, O 2.42, O 2.46", "next_site_eV": 0.27, "neighbours_there_Å": "O 2.00, O 2.05, O 2.19", "guest_moves_Å": 3.0, "film's_largest_move_Å": 0.2}], "film's_bonds_changed_at_the_end": "none", "lasting_change_in_the_film_eV": 0.0}}, "cell 2": {"search": "102 pulls and 18 bands met 34 sites and 8 converged saddles, in 3,165 force calls, until nothing was left to try.", "barrier_eV": {"r²SCAN": 0.81, "r²SCAN+rVV10": 0.81, "PBEsol": 0.85, "HSE06": 0.78, "DD-PBE0": 0.84}, "r²SCAN": {"lowest_site": {"film's_bonds_changed": "none", "neighbours_Å": "O 1.94, O 1.95, O 2.27", "cell's_moment_μB": 0, "highest_filled_level": {"over_the_film's_valence_edge_eV": -0.02, "share_on_the_guest": 0.84}, "film's_strain_energy_eV": 0.45, "atoms_within_3.6_Å_of_the_guest_xyz": "O 0.03 -1.47 -1.27; O -0.03 1.91 0.38; O -0.23 -1.05 2.00; O -2.42 0.06 1.08; O -1.73 1.55 -1.53; Si 1.68 -1.60 -1.59; Si -1.37 2.59 -0.37; Si -1.88 -1.21 1.96; Si -1.41 -2.09 -1.84; Si 1.17 2.63 1.26; O 1.49 1.58 -2.32; O 1.60 1.53 2.33; O 2.26 -2.34 -0.30; Si 2.65 0.49 -1.97; O -2.17 -0.84 -2.51; Si -1.99 0.74 -2.90"}, "highest_top": {"distance_from_the_lowest_site_Å": 2.4, "film's_bonds_changed_since_then": "none", "neighbours_Å": "O 2.02, O 2.05, O 2.24, O 2.47, Si 2.66", "cell's_moment_μB": 0, "highest_filled_level": {"over_the_film's_valence_edge_eV": -0.41, "share_on_the_guest": 0.84}, "lowest_empty_level": {"over_the_film's_valence_edge_eV": 3.14, "share_on_the_guest": 0.37}, "film's_strain_energy_eV": 0.52, "atoms_within_3.6_Å_of_the_guest_xyz": "O -0.32 1.24 1.56; O -0.09 0.73 -1.91; O 2.08 0.04 -0.84; O 1.77 -0.29 1.69; Si -2.49 -0.87 0.33; Si -1.98 1.12 1.39; O -2.32 -0.50 -1.25; O -1.54 -2.10 0.88; Si 1.56 0.74 -2.23; Si 0.79 0.60 2.65; Si -1.55 0.20 -2.50; Si 2.92 -0.15 0.53; O -2.53 2.35 0.50"}, "hops": [{"top_eV": 0.81, "neighbours_at_the_top_Å": "O 2.02, O 2.05, O 2.24, O 2.47, Si 2.66", "next_site_eV": 0.42, "neighbours_there_Å": "O 2.05, O 2.11, O 2.35", "guest_moves_Å": 3.9, "film's_largest_move_Å": 0.4}, {"top_eV": 0.53, "neighbours_at_the_top_Å": "O 1.97, O 2.00", "next_site_eV": 0.06, "neighbours_there_Å": "O 1.92, O 1.93", "guest_moves_Å": 3.0, "film's_largest_move_Å": 0.4, "lesser_sites_passed": 1}, {"top_eV": 0.52, "neighbours_at_the_top_Å": "O 2.05, O 2.29, O 2.37, O 2.49", "next_site_eV": 0.17, "neighbours_there_Å": "O 1.91, O 1.91", "guest_moves_Å": 2.3, "film's_largest_move_Å": 0.2}, {"top_eV": 0.78, "neighbours_at_the_top_Å": "O 2.02, O 2.24", "next_site_eV": 0.3, "neighbours_there_Å": "O 1.99, O 1.99", "guest_moves_Å": 3.1, "film's_largest_move_Å": 0.3}, {"top_eV": 0.74, "neighbours_at_the_top_Å": "O 2.09, O 2.32, O 2.43", "next_site_eV": 0.27, "neighbours_there_Å": "O 2.03, O 2.18, O 2.20, O 2.58", "guest_moves_Å": 3.4, "film's_largest_move_Å": 0.3}], "film's_bonds_changed_at_the_end": "none", "lasting_change_in_the_film_eV": 0.0}}}, "run_times": ["further relaxations at one charge, in r²SCAN at the searches' cutoff, in our DFT code, 2 runs (111 atoms): 59 to 66 s each on one H200.", "a stretch of the search for hops, in r²SCAN at the searches' cutoff, in our DFT code, 2 runs (111 atoms): 371 to 501 s each on one H200.", "bands that could complete a lower chain, in r²SCAN at the searches' cutoff, in our DFT code (111 atoms): 37 s on one H100.", "single points in r²SCAN, with the search for lower states, in our DFT code, 6 runs (110 to 111 atoms): 131 to 461 s each on 8 vCPUs (AMD EPYC, Intel Xeon).", "single points in r²SCAN, then r²SCAN+rVV10, then PBEsol, with the search for lower states, in our DFT code, 6 runs (111 atoms): 114 to 145 s each on 8 vCPUs (AMD EPYC).", "single points in HSE06, then DD-PBE0, with the search for lower states, in our DFT code, 6 runs (111 atoms): 15 to 23 s each on one H200.", "relaxations of the film with the guest taken out, in r²SCAN at the searches' cutoff, in our DFT code, 2 runs (110 atoms): 184 to 190 s each on 4 vCPUs (AMD EPYC).", "single point with r²SCAN, then the RPA, in our DFT code, 3 runs (111 atoms): 47 to 50 s each on one H200."]}